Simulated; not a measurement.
{"defect": "a vacancy of N", "passivant": "F", "place": "3.4 Å into the amorphous Si₃N₄ from interface 1, the Ga face, (0001), of GaN under Si₃N₄", "stack": "Si₃N₄ on the polar faces of GaN", "series": ["the passivants of one N vacancy (at N262, a vacancy of N) in a stack of Si₃N₄ on the polar faces of GaN, by the passivant", "F at the N vacancy of amorphous Si₃N₄ in a stack of Si₃N₄ on the polar faces of GaN, by its depth at interface 1, the Ga face, (0001), of GaN under Si₃N₄", "F, at the vacancy that N262 leaves in a stack of Si₃N₄ on the polar faces of Al₀.₂₅Ga₀.₇₅N, and in stacks of the same bonding, by the channel's share of Al"], "model": "The clean cell has 292 atoms and is 11.5 × 11.5 Å in the plane. It repeats 12 Å of GaN and 11 Å of amorphous Si₃N₄, with no vacuum. In the plane the GaN has r²SCAN's lattice constant (a = 3.184 Å). The film is one small network of about 3.0 g/cm³, which stands in for the glass. 10% of its atoms are H, which its band edges and permittivity leave out. Interface 1 has 13 Ga–N bonds to the film. Interface 2 has seven N–Si bonds to the film, with three threefold N atoms left unbonded to it. Both faces' bonding was chosen by counting electrons, to fill every bond and to offset the crystal's polarisation. In r²SCAN the highest filled level, which lies mostly on N in the film, is 0.4 eV over the channel's valence edge. The cell has one twofold N atom, five fourfold N atoms and one fivefold Si atom. The cell is one of 48 networks that were annealed by switching bonds under a model of springs, with 21 H atoms on chosen sorts of site. The learned potential PET-MAD relaxed the lowest, and r²SCAN chose among eight for a low energy, a clean gap, a small field in the channel and a usual density. The cell was aged until 47 anneals and pushes with PET-MAD proposed nothing that r²SCAN put 0.01 eV lower. r²SCAN then relaxed its atoms and its period. A real interface has many local structures, and this is only one.", "method": "Plane-wave PAW DFT in our DFT code, with waves that fade out about a cutoff of 510 eV and end at 561, the one k-point (¼, ¼, ¼) and 0.01 eV of Gaussian smearing. The meta-GGA r²SCAN and the screened hybrid HSE06 each relaxed all the atoms, at a fixed lattice. The learned potential PET-MAD, which knows no charge, relaxed 72 starts of the bare defect and 48 with the passivant, and proposed their forms. Rough neutral single points, and then the relaxed states' orbitals, suggested which charges could be stable with the Fermi level between about 0.2 and 4.8 eV on HSE06's scale below. No charge past ±4 was tried, nor past ±2 in a cell that differs from the clean one only by an O atom or an added H. r²SCAN relaxed the likeliest forms, and any that were built by rule, with the charge +3, +2, +1, 0, −1 or −2 when bare and +2, +1 or 0 with the passivant. In each charge that the bare defect or the passivated one held, it also relaxed any new form among the lowest two that another learned potential found from those forms and 32 or more distortions. For the bare and the passivated defect that search had two rounds, whose starts and forms are counted together, repeats included. The second had more and other distortions, and handed up to twice as many forms to r²SCAN. HSE06 relaxed the lowest of them, and further starts. Each charge's lowest state was then solved again with a free spin and a search for lower electronic states. A charge counts only if it stays at the defect, and its periodic images are removed by this study's own solution of Komsa and Pasquarello's model for layered dielectrics. The single points are only of the charges that HSE06 holds. So small a cell can't show a shallow level. A layer's band edges are calculated apart, in the same functional on a k-mesh, and lined up by the potential at its inner atoms. They are the bulk material's, and lack a thin layer's confinement, though a monolayer's are those of the lone sheet. A crystal's have r²SCAN's shift from spin–orbit coupling, which nothing else has, and a glass's lie in the tails of its bands. No energy has vibrations or temperature.", "known_errors": "Against 10 measured activation energies of H₂'s reaction with dangling bonds and of the H's loss, with zero-point terms, HSE06 was 0.35 eV off on average (16% of their size). That missed our marks, but beat predicting no change between like cases. The others' mean misses were: HISS 0.36 eV (17%), r²SCAN 0.39 eV (18%). At the Si and Ge of a channel, its barriers counted from H₂ in the gas were on average 0.33 eV too low (21%), and its energies to free an H atom 0.48 eV too high (18%). Some of the measured barriers count from H₂ dissolved in the oxide, which could move that first error by 0.1 eV (6%) either way. Those are all in Si, SiGe, SiC or SiO₂, and no other material's, passivant's or step's energy was checked. r²SCAN's anharmonic X–H stretches were on average 2.6% from 12 measured ones, some of them on free surfaces. That failed our check, as it did no better between like cases than predicting no change. Against 10 measured levels of dangling bonds at Si and SiC under SiO₂, HSE06 was 0.58 eV off on average (28% of the gap). That failed our check, as it did no better between like cases than predicting no change. On Si its +1/0 levels were on average 0.31 eV too low (28%), and its 0/−1 levels 0.13 eV too high (12%). On SiC those of a C adatom over a second-layer C, which may not be the measured centre, were 2.01 eV too high (62%). On the hollow site, which was tried afterwards, its +1/0 level was 0.43 eV too low (13%), and its 0/−1 level 0.92 eV too high (28%). Against 46 measured levels of main-group defects in bulk crystals, placed in the middle of such stacks' channels, HSE06 gave a value for 43, and was 0.13 eV off on average (7% of the gap). That missed our marks, but beat predicting no change between like cases. Against 24 measured levels of transition metals placed likewise, HSE06 was 0.18 eV off on average (13% of the gap). That passed our check. Against 9 measured levels in insulators, which are less surely assigned, HSE06 gave a value for 7, and was 0.54 eV off on average (8% of the insulator's calculated gap), mostly too low. That missed our marks, but beat predicting no change between like cases. Against 36 measured valence offsets at insulators, HSE06 was 0.73 eV off on average (36% of their size), mostly too low. That missed our marks, but beat predicting no change between like cases. HSE06's isotropic hyperfine couplings were a median of 22% from 9 measured ones. That missed our marks, but beat predicting no change between like cases. This stack's HSE06 barrier for holes from amorphous Si₃N₄ into GaN, at its (0001) face, is 0.10 eV (23%) over the median of 4 laboratories' measurements, which span 1.6 eV. This stack's HSE06 barrier for holes from GaN into amorphous Si₃N₄, at its (000-1) face, is 0.51 eV (11% of the latter layer's calculated gap) under the median of 2 laboratories' measurements. At the nitride's K centre (a dangling bond on Si with three N behind it), HSE06 had the neutral's spin on that Si, as measured, at 6 of 6 sites, and the measured negative U at 2 of 6 sites (with no value at 1). The mean of its two levels was 1.22 eV too low (27% of the gap). This is no independent check. A 4×4 k-mesh moved r²SCAN's formation energies of seven defects by up to 0.03 eV (about 1%) in a stack on Si that is 12 Å wide, and a Si vacancy's by 0.18 eV (about 5%) in one of 11 Å. The search for forms had one round unless the method says two, and it can miss a lower one, above all in a glass. After one round, a harder search put some charge over 0.1 eV lower in r²SCAN in 18 of 70 random defects, by 0.55 eV on average (19% of those formation energies) and up to 1.3. After two, a third round did so in 8 of 50 others, by 0.47 eV on average (23% of those formation energies) and up to 1.0. A state with fewer than two unpaired electrons had our DFT code's light search for lower electronic states, and its standard one lowered none of 180 such states. In 139 defects, VASP's r²SCAN levels on the same structures differed by 0.02 eV on average (0.8% of the first layer's HSE06 gap). In 73 cases drawn at random, a wider search from another seed found a passivated form over 0.1 eV lower in r²SCAN for 21, by up to 3.44 eV (74% of its binding energy). In 69 cases, VASP's r²SCAN binding energy on the same structures differed by 0.03 eV on average (0.5%).", "notes": ["The lone interstitial: In HSE06's charge −1 it brings the new bonds Si190–N245, Si206–N269 and Si206–F293. Charge +1 is lower in part of the gap, with holes in a new bond between two of the stack's anions beside the F.", "In HSE06 the valence band of amorphous Si₃N₄ reaches into the gap of GaN, to 0.43 eV, so a level or a Fermi level under that lies in that band.", "Bare: The defect may have further levels in its own layer's wider gap, since a charge whose orbital lies in the bands of GaN can't be kept on it here.", "With the passivant: The defect may have further levels in its own layer's wider gap, since a charge whose orbital lies in the bands of GaN can't be kept on it here."], "conventions": "Edges, levels and orbitals count from each functional's own valence edge of GaN, where that layer comes nearest to the bare defect, though a lone interstitial inside that layer counts from the edge at its own place. A built-in field makes that edge vary with depth, which moves any energy that changes the charge. A binding energy is what it takes to remove the passivant, and a reaction energy is negative where passivation gives energy off. An energy at an edge or at mid-gap has the Fermi level there in GaN, and each defect in its lowest held charge. Atoms keep their numbers in the clean stack, added ones follow those, and z runs across the layers. Each near atom is at its periodic image nearest the defect, so a bond may cross the cell's edge. An IAO charge is an atom's charge in our DFT code's intrinsic atomic orbitals.", "band_edges_eV": {"HSE06": {"GaN": {"valence": 0.0, "conduction": 3.21}, "amorphous Si₃N₄": {"valence": 0.43, "conduction": 4.88}}, "HISS": {"GaN": {"valence": 0.0, "conduction": 4.06}, "amorphous Si₃N₄": {"valence": 0.35, "conduction": 5.62}}, "TASK": {"GaN": {"valence": 0.0, "conduction": 3.11}, "amorphous Si₃N₄": {"valence": 0.5, "conduction": 5.01}}, "r²SCAN": {"GaN": {"valence": 0.0, "conduction": 2.36}, "amorphous Si₃N₄": {"valence": 0.51, "conduction": 4.06}}, "G₀W₀ from HSE06, in the bulk crystal, on HSE06's scale, with no like correction to the defect's levels": {"known_error": "G₀W₀'s edges aren't shown to be better than the hybrids'. It has no vertex terms or vibrations, its gap of Si is 1.41 eV, or 26% over the 1.12 measured at room temperature, and a start from r²SCAN made seven crystals' gaps 6 to 15% narrower.", "GaN": {"valence": -0.8, "conduction": 3.11}}}, "binding_energy_eV": {"against a free F atom": {"with both in charge 0": {"HSE06": 5.45, "HISS": 5.76, "r²SCAN": 5.59}, "at the valence edge": {"HSE06": 6.83, "HISS": 7.59, "r²SCAN": 6.45}, "at mid-gap": {"HSE06": 5.22, "HISS": 5.56, "r²SCAN": 5.27}, "at the conduction edge": {"HSE06": 5.37, "HISS": 5.38, "r²SCAN": 5.59}}, "against interstitial F, as found at one place 4.7 Å into the amorphous Si₃N₄": {"at the valence edge, with that as the fluoride ion": {"HSE06": 5.75, "r²SCAN": 4.39}, "at mid-gap, with that as the fluoride ion": {"HSE06": 2.54, "r²SCAN": 2.02}, "at the conduction edge, with that as the fluoride ion": {"HSE06": 1.08, "r²SCAN": 1.16}, "at the valence edge, with that in its lowest charge, which in HSE06 is +1": {"HSE06": 1.35, "r²SCAN": 1.46}, "at mid-gap, with that in its lowest charge, which in HSE06 is +1": {"HSE06": 1.35, "r²SCAN": 1.46}}}, "reaction_energy_at_mid-gap_eV": {"exchanging atoms with F₂ molecules": {"HSE06": -4.45, "HISS": -4.91, "r²SCAN": -4.41}, "from HF, giving off 1/2 H₂": {"HSE06": -1.54, "HISS": -1.87}}, "effect on the gap of GaN": {"bare, it has a deep level in the gap; with the passivant, it has a deep level in the gap": ["HSE06", "HISS", "TASK", "r²SCAN"]}, "lowest_held_charges_as_the_Fermi_level_rises_through_that_gap": {"bare": {"HSE06": ["+1", "0", "−1"], "HISS": ["+1", "0", "−1"], "TASK": ["+1", "0", "−1"], "r²SCAN": ["+1", "0"]}, "passivated": {"HSE06": ["+2", "0"], "HISS": ["+2", "0"], "TASK": ["+2", "0"], "r²SCAN": ["+2", "0"]}}, "charge_transition_levels_eV": {"bare": {"+1/0": {"HSE06": 2.74, "HISS": 3.22, "TASK": 2.4, "r²SCAN": 2.1}, "0/−1": {"HSE06": 3.13, "HISS": 3.67, "TASK": 2.88, "r²SCAN": 2.64}}, "passivated": {"+2/0": {"HSE06": 2.06, "HISS": 2.52, "TASK": 1.85, "r²SCAN": 1.48}}}, "agreement_of_the_functionals": {"spread_of_the_binding_energy_at_mid-gap": "0.34 eV, or 7% of HSE06's binding energy", "all_give_the_reaction_with_the_elements_one_sign": true}, "bare_at_mid-gap_in_HSE06": [{"charge": "+1", "net_spin_moment_mu_B": 0, "atoms": [{"atom": "Si202", "bonds_angstrom": {"N247": 1.725, "N289": 1.738, "N284": 1.753}, "bond_angles_degrees": [99.9, 101.0, 109.4], "iao_charge": 1.11, "iao_charge_in_the_clean_stack": 1.49}, {"atom": "Si225", "bonds_angstrom": {"N287": 1.708, "N255": 1.752, "N275": 1.786}, "bond_angles_degrees": [99.2, 100.3, 112.7], "iao_charge": 1.13, "iao_charge_in_the_clean_stack": 1.5}, {"atom": "Si198", "bonds_angstrom": {"N243": 1.668, "N253": 1.671, "N238": 1.679}, "bond_angles_degrees": [113.4, 117.9, 125.5], "iao_charge": 1.43, "iao_charge_in_the_clean_stack": 1.47}], "distances_across_the_defect_angstrom": {"Si202–Si225": 2.7, "Si202–Si198": 3.21, "Si225–Si198": 3.43}, "largest_move_of_a_host_atom_angstrom": {"within 5 Å": 0.4, "beyond": 0.07}, "localised_orbitals": [{"eV": 3.63, "spin": "both", "filling": 0.0, "share_on_the_near_atoms": 0.52, "largest_shares": {"Si198": 0.21, "Si225": 0.07, "Si202": 0.05, "N238": 0.04}}, {"eV": 4.25, "spin": "both", "filling": 0.0, "share_on_the_near_atoms": 0.61, "largest_shares": {"Si202": 0.21, "Si225": 0.18, "N275": 0.05, "N289": 0.03}}], "included_correction_for_periodic_images_eV": 0.1}], "passivated_in_HSE06": [{"charge": "+2", "net_spin_moment_mu_B": 0, "atoms": [{"atom": "F293", "bonds_angstrom": {"Si202": 1.761, "Si225": 1.81}, "bond_angles_degrees": [132.7], "iao_charge": -0.43}], "new_bonds_angstrom": {"N133–Si198": 2.01, "Si202–F293": 1.76, "Si225–F293": 1.81}, "largest_move_of_a_host_atom_angstrom": {"within 5 Å": 0.86, "beyond": 0.26}, "included_correction_for_periodic_images_eV": 0.37, "near_atoms_angstrom": {"F293": [0.41, 1.49, 0.59], "H170": [0.87, -1.49, 0.82], "N243": [-0.13, -1.0, -2.02], "Si198": [0.19, 0.64, -2.18], "N169": [1.03, -2.28, 0.22], "Si202": [-1.2, 2.07, 1.01], "Si225": [1.84, 1.01, 1.58], "N284": [-2.39, 1.01, 0.43], "Si208": [1.0, -2.08, -1.46], "H166": [-1.34, -0.54, 2.36], "N238": [-1.18, 1.63, -1.93], "N253": [1.78, 1.16, -1.89], "N287": [1.23, -0.14, 2.62], "N275": [2.91, 0.2, 0.52], "Si200": [-2.65, 0.96, -1.3], "Si211": [3.06, 0.21, -1.24], "Si165": [-0.24, -0.61, 3.33]}}, {"charge": "0", "net_spin_moment_mu_B": 0, "atoms": [{"atom": "F293", "bonds_angstrom": {"Si198": 1.64}, "iao_charge": -0.52}], "new_bonds_angstrom": {"Si198–F293": 1.64, "Si202–Si225": 2.6}, "largest_move_of_a_host_atom_angstrom": {"within 5 Å": 0.43, "beyond": 0.14}, "included_correction_for_periodic_images_eV": 0.0}], "higher_forms_with_the_passivant": {"charge 0": {"r²SCAN": [{"eV_higher": 0.43, "net_spin_moment_mu_B": 0, "new_bonds_angstrom": {"Si198–Si202": 2.53, "Si225–F293": 1.6}}, {"eV_higher": 0.91, "net_spin_moment_mu_B": 0, "new_bonds_angstrom": {"Si202–F293": 1.64}}]}}, "charges_tried_and_not_held_with_the_passivant": {"HSE06": {"+1": "an electron lay in the stack's own empty states, wholly or in part"}, "r²SCAN": {"+1": "an electron lay in the stack's own empty states, wholly or in part"}}, "run_times": ["r²SCAN relaxation in our DFT code, 33 runs (291 to 293 atoms): 60 to 1,205 s each on 16 vCPUs (AMD EPYC, Intel Xeon).", "search of the defect's forms with the learned potential PET-MAD, 6 runs (291 to 293 atoms): 286 to 980 s each on 16 vCPUs (AMD EPYC, Intel Xeon).", "r²SCAN single point with a search for lower states in our DFT code, 4 runs (291 to 292 atoms): 124 to 329 s each on 16 vCPUs (AMD EPYC).", "r²SCAN rough single points on the proposed forms in our DFT code, 15 runs (291 to 293 atoms): 87 to 349 s each on 16 vCPUs (AMD EPYC, Intel Xeon, Intel Xeon 6975P-C).", "relaxations with a learned potential, and not DFT, 16 runs (291 to 293 atoms): 4 to 22 s each on one shared H100.", "HSE06 relaxation in our DFT code, 5 runs (291 to 293 atoms): 446 to 520 s each on 16 vCPUs (AMD EPYC, Intel Xeon).", "HSE06 single point with a search for lower states in our DFT code, 4 runs (292 to 293 atoms): 599 to 805 s each on 32 vCPUs (AMD EPYC).", "HSE06 relaxation in our DFT code, 2 runs (291 to 293 atoms): 419 to 1,140 s each on 32 vCPUs (AMD EPYC, Intel Xeon).", "HSE06 relaxation in our DFT code (291 atoms): 27 s on one H200.", "HSE06 single point with a search for lower states in our DFT code, 3 runs (291 atoms): 40 to 45 s each on one H200.", "HISS single point with a search for lower states in our DFT code, 3 runs (291 atoms): 50 to 60 s each on one H200.", "HISS single point with a search for lower states in our DFT code (292 atoms): 620 s on 32 vCPUs (AMD EPYC).", "TASK single point with a search for lower states in our DFT code, 4 runs (291 to 292 atoms): 135 to 376 s each on 16 vCPUs (AMD EPYC, Intel Xeon).", "r²SCAN relaxation in our DFT code, 21 runs (292 to 293 atoms): 12 to 20 s each on one H100.", "r²SCAN single point with a search for lower states in our DFT code, 6 runs (292 to 293 atoms): 13 to 16 s each on one H100.", "HSE06 relaxation in our DFT code, 3 runs (292 atoms): 18 to 32 s each on one H100.", "HSE06 single point with a search for lower states in our DFT code, 2 runs (292 atoms): 39 s each on one H100.", "HISS single point with a search for lower states in our DFT code, 2 runs (292 atoms): 54 to 58 s each on one H100.", "TASK single point with a search for lower states in our DFT code, 2 runs (292 atoms): 14 to 26 s each on one H100."]}